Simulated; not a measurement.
{"formula": "Sr2ScGaTe5", "space_group": "Cmc2_1", "property": "surface energy and band edges", "of": {"face": "(1 0 0)", "termination": "Sr2ScGaTe5, with Sr2ScGaTe5 at 2.15 Å beneath it as cut"}, "method": {"name": "r²SCAN+rVV10 on a slab", "program": "dft", "known_error": "In our r²SCAN tests on ten faces, ionisation energies were 0.8 eV too low on average and up to 1.7 (MgO and ZnO), and seven faces' affinities 0.4 eV off on average and up to 1.2; the surface energy is untested."}, "notes": ["The cut breaks 9.0 Sr–Te (3.30 to 3.61 Å), 3.0 Sc–Te (2.90 to 3.01 Å) and 1.5 Ga–Te (2.66 Å) bonds per nm², for the two new faces together.", "The slab is bare and stoichiometric. A learned potential (PET-OMat) chose its cut and starting positions, from which r²SCAN+rVV10 relaxed it, with its middle held. A reconstruction may have been missed.", "The remaining notes are on the crystal's structure and ground state.", "Without spin–orbit coupling, a narrow gap in r²SCAN+rVV10 of a compound of Sb, Te, Hg or Tl can be too wide as well as too narrow.", "With spin–orbit coupling a gap in r²SCAN+rVV10 is usually too narrow, so it needn't be nearer the real one than the gap without."], "caution": "Some of these results are doubtful; see the notes after them.", "structure": {"cell": {"a": 4.292, "b": 19.579, "c": 13.624}, "sites": [["Sr", "4a", 0, 0.1202, 0], ["Sr", "4a", 0, 0.1281, 0.3635], ["Sc", "4a", 0, 0.207, 0.6594], ["Ga", "4a", 0, 0.4388, 0.2514], ["Te", "4a", 0, 0.0488, 0.6376], ["Te", "4a", 0, 0.2923, 0.0162], ["Te", "4a", 0, 0.3093, 0.313], ["Te", "4a", 0, 0.3523, 0.6796], ["Te", "4a", 0, 0.4983, 0.9162]], "relaxed_in": "r²SCAN+rVV10", "starting_structure": "a calculated one from the Alexandria database", "slab": {"atoms": 144, "thickness_A": 17.2, "surface_cell": {"a": 13.62, "b": 19.58, "gamma": 90.0}}}, "values": {"surface_energy_J_per_m2": 0.72, "ionisation_energy_eV": 4.84, "electron_affinity_eV": 3.89, "gap_at_face_eV": 0.96, "tensile_surface_stress_averaged_over_directions_N_per_m": 0.1, "outer_atoms_move_out_from_slab_middle_A": {"Sr": -0.21, "Sc": -0.61, "Ga": -0.42, "Te": {"least": -0.14, "greatest": 0.4}}}, "ground_state": {"method": "r²SCAN+rVV10", "program": "dft", "energy_above_hull_meV_per_atom": 16, "magnetic_order": "none"}, "notes_on_the_results": {"notes": ["HSE06 wasn't run on this slab, and so gives no band edges, but it gives the crystal a gap of 1.31 eV.", "The values leave out spin–orbit coupling, which takes the crystal's gap from 0.96 to 0.70 eV, and can move both band edges.", "Another cut of this face, which the learned potential puts about as low or lower, wasn't calculated to the end or failed a check."]}, "run_times": {"this_property": ["The learned potential PET-OMat, first guess at the structure, which DFT may not use (18 atoms): 9 s on 4 vCPUs (Intel Xeon).", "The learned potential PET-OMat, screening and relaxations of candidate slabs, 4 runs (at most 128 atoms): from 68 s (1 face) to 8.6 min (14 faces) on 16 vCPUs (AMD EPYC), summing to 13 min.", "r²SCAN+rVV10 relaxation in a fixed cell, 9 runs (cell with vacuum): from 82 s (36 atoms, 12 k-points, 6 steps) to 9.8 min (90 atoms, 4 k-points, 13 steps) on 16 vCPUs (Intel Xeon), summing to 42 min.", "r²SCAN+rVV10 single point, 25 runs: from 16 s (18 atoms, 63 k-points) to 8.6 min (54 atoms, 52 k-points, cell with vacuum) on 16 vCPUs, summing to 71 min.", "r²SCAN+rVV10 single point with band energies, 5 runs: from 16 s (18 atoms, 60 k-points, bands at 1 k-point) to 20 min (144 atoms, 6 k-points, bands at 9 k-points, cell with vacuum) on 16 vCPUs (Intel Xeon), summing to 50 min.", "r²SCAN+rVV10 single point with band energies (18 atoms, 40 k-points, bands at 1 k-point): 59 s on 4 vCPUs (Intel Xeon).", "HSE06 single point (18 atoms, 24 k-points): 36 s on 32 vCPUs (Intel Xeon).", "HSE06 single point, 2 runs (36 atoms, 8 k-points, cell with vacuum): 2.8 to 9.5 min each on 16 vCPUs (Intel Xeon).", "Together these used 51 vCPU-hours.", "These runs were for 8 cuts of its faces together."]}}